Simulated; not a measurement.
{"series": "the step X–H + H′₂ → X–H′ + HH′ (X is the site's own atom), at the dangling bonds in a stack of Al₂O₃ on Si(001)", "what_changes": "the site", "about": "These values are gathered from the members' own records, and the series may have further members that aren't given here. A pair of members is compared in the methods that have both. The methods disagree on it if two put it in opposite orders, each by more than any stated margin, and it's otherwise too close to tell if one is within that margin. Signs are counted likewise. A percentage is null where the mean size is within the margin. Agreement between methods doesn't show that they're right.", "quantities": [{"quantity": "the barrier from the start, in eV", "methods_and_checks": ["Plane-wave PAW DFT, with waves that fade out about a cutoff of 510 eV and end at 561, the one k-point (¼, ¼, ¼) and 0.01 eV of Gaussian smearing. A learned potential proposed each route, and r²SCAN and HSE06 each relaxed its ends and its elastic band, unless a member's note says otherwise. The other hybrids are single points on HSE06's path, and the other functionals on r²SCAN's. Each member has its own lowest route, so the partner atoms can differ, as well as what the series changes. A route has a start and an end. Each is this route's own local minimum, with the reactants or the products side by side, and their lowest form can lie well under it. Against 10 measured activation energies of H₂'s reaction with dangling bonds and of the H's loss, with zero-point terms, HSE06 was 0.35 eV off on average (16% of their size). That missed our marks, but beat predicting no change between like cases. The others' mean misses were: HISS 0.36 eV (17%), r²SCAN 0.39 eV (18%). At the Si and Ge of a channel, its barriers counted from H₂ in the gas were on average 0.33 eV too low (21%), and its energies to free an H atom 0.48 eV too high (18%). Some of the measured barriers count from H₂ dissolved in the oxide, which could move that first error by 0.1 eV (6%) either way. Those are all in Si, SiGe, SiC or SiO₂, and no other material's, passivant's or step's energy was checked. On Al₂O₃ on Si(001): The disorder of so small a cell leaves a built-in field of about 0.7 V/nm in the film, in HSE06, which shifts its levels with depth."], "members": [{"member": "a dangling bond on Si, backed by three Si, at H108, 0.9 Å into the Si from interface 1, the upper (001) face of Si under Al₂O₃", "note": "In HSE06 the path passes a well of at least 0.71 eV, so it is more than one step, and only one of its tops was climbed. In r²SCAN the path passes a well of at least 0.57 eV, so it is more than one step, and only one of its tops was climbed.", "HSE06": 1.65, "HISS": 1.89, "r²SCAN": 1.63, "r²SCAN+rVV10": 1.61, "RPBE": 1.53}, {"member": "a dangling bond on Si, backed by three Si, at H126, 0.5 Å into the Si from interface 2, the lower (001) face of Si under Al₂O₃", "HSE06": 2.59, "HISS": 2.79, "r²SCAN": 2.57, "r²SCAN+rVV10": 2.57, "RPBE": 2.42}, {"member": "a dangling bond on Si, backed by two Si and one O, at H114, 0.6 Å into the Si from interface 1, the upper (001) face of Si under Al₂O₃", "HSE06": 2.1, "HISS": 2.29, "r²SCAN": 2.09, "r²SCAN+rVV10": 2.08, "RPBE": 1.96}, {"member": "a dangling bond on Si, backed by two Si and one O, at H120, 0.6 Å into the Si from interface 2, the lower (001) face of Si under Al₂O₃", "HSE06": 2.04, "HISS": 2.24, "r²SCAN": 1.98, "r²SCAN+rVV10": 1.96, "RPBE": 1.8}], "agreement": {"margin": 0.05, "all methods": {"on_each_member's_sign": {"agree": 4, "disagree": 0}, "on_each_pair's_order": {"agree": 5, "disagree": 0, "too_close_to_tell": 1}}, "HISS against HSE06": {"on_each_member's_sign": {"agree": 4, "disagree": 0}, "on_each_pair's_order": {"agree": 5, "disagree": 0, "too_close_to_tell": 1}, "mean_difference": 0.208, "mean_absolute_difference_as_percent_of_the_mean_size": 9.9, "mean_absolute_difference_in_changes_between_members_as_percent_of_their_mean_size": 5.2}, "r²SCAN against HSE06": {"on_each_member's_sign": {"agree": 4, "disagree": 0}, "on_each_pair's_order": {"agree": 6, "disagree": 0}, "mean_difference": -0.0275, "mean_absolute_difference_as_percent_of_the_mean_size": 1.3, "mean_absolute_difference_in_changes_between_members_as_percent_of_their_mean_size": 5.2}, "r²SCAN+rVV10 against HSE06": {"on_each_member's_sign": {"agree": 4, "disagree": 0}, "on_each_pair's_order": {"agree": 6, "disagree": 0}, "mean_difference": -0.04, "mean_absolute_difference_as_percent_of_the_mean_size": 1.9, "mean_absolute_difference_in_changes_between_members_as_percent_of_their_mean_size": 6.9}, "RPBE against HSE06": {"on_each_member's_sign": {"agree": 4, "disagree": 0}, "on_each_pair's_order": {"agree": 6, "disagree": 0}, "mean_difference": -0.167, "mean_absolute_difference_as_percent_of_the_mean_size": 8.0, "mean_absolute_difference_in_changes_between_members_as_percent_of_their_mean_size": 13.5}}}, {"quantity": "the reverse barrier, in eV", "methods_and_checks": ["Plane-wave PAW DFT, with waves that fade out about a cutoff of 510 eV and end at 561, the one k-point (¼, ¼, ¼) and 0.01 eV of Gaussian smearing. A learned potential proposed each route, and r²SCAN and HSE06 each relaxed its ends and its elastic band, unless a member's note says otherwise. The other hybrids are single points on HSE06's path, and the other functionals on r²SCAN's. Each member has its own lowest route, so the partner atoms can differ, as well as what the series changes. A route has a start and an end. Each is this route's own local minimum, with the reactants or the products side by side, and their lowest form can lie well under it. Against 10 measured activation energies of H₂'s reaction with dangling bonds and of the H's loss, with zero-point terms, HSE06 was 0.35 eV off on average (16% of their size). That missed our marks, but beat predicting no change between like cases. The others' mean misses were: HISS 0.36 eV (17%), r²SCAN 0.39 eV (18%). At the Si and Ge of a channel, its barriers counted from H₂ in the gas were on average 0.33 eV too low (21%), and its energies to free an H atom 0.48 eV too high (18%). Some of the measured barriers count from H₂ dissolved in the oxide, which could move that first error by 0.1 eV (6%) either way. Those are all in Si, SiGe, SiC or SiO₂, and no other material's, passivant's or step's energy was checked. On Al₂O₃ on Si(001): The disorder of so small a cell leaves a built-in field of about 0.7 V/nm in the film, in HSE06, which shifts its levels with depth."], "members": [{"member": "a dangling bond on Si, backed by three Si, at H108, 0.9 Å into the Si from interface 1, the upper (001) face of Si under Al₂O₃", "note": "In HSE06 the path passes a well of at least 0.71 eV, so it is more than one step, and only one of its tops was climbed. In r²SCAN the path passes a well of at least 0.57 eV, so it is more than one step, and only one of its tops was climbed.", "HSE06": 1.65, "HISS": 1.89, "r²SCAN": 1.63, "r²SCAN+rVV10": 1.61, "RPBE": 1.53}, {"member": "a dangling bond on Si, backed by three Si, at H126, 0.5 Å into the Si from interface 2, the lower (001) face of Si under Al₂O₃", "HSE06": 2.51, "HISS": 2.7, "r²SCAN": 2.47, "r²SCAN+rVV10": 2.46, "RPBE": 2.34}, {"member": "a dangling bond on Si, backed by two Si and one O, at H114, 0.6 Å into the Si from interface 1, the upper (001) face of Si under Al₂O₃", "HSE06": 2.1, "HISS": 2.29, "r²SCAN": 2.09, "r²SCAN+rVV10": 2.08, "RPBE": 1.96}, {"member": "a dangling bond on Si, backed by two Si and one O, at H120, 0.6 Å into the Si from interface 2, the lower (001) face of Si under Al₂O₃", "HSE06": 2.06, "HISS": 2.25, "r²SCAN": 1.99, "r²SCAN+rVV10": 1.97, "RPBE": 1.84}], "agreement": {"margin": 0.05, "all methods": {"on_each_member's_sign": {"agree": 4, "disagree": 0}, "on_each_pair's_order": {"agree": 5, "disagree": 0, "too_close_to_tell": 1}}, "HISS against HSE06": {"on_each_member's_sign": {"agree": 4, "disagree": 0}, "on_each_pair's_order": {"agree": 5, "disagree": 0, "too_close_to_tell": 1}, "mean_difference": 0.203, "mean_absolute_difference_as_percent_of_the_mean_size": 9.7, "mean_absolute_difference_in_changes_between_members_as_percent_of_their_mean_size": 5.7}, "r²SCAN against HSE06": {"on_each_member's_sign": {"agree": 4, "disagree": 0}, "on_each_pair's_order": {"agree": 5, "disagree": 0, "too_close_to_tell": 1}, "mean_difference": -0.035, "mean_absolute_difference_as_percent_of_the_mean_size": 1.7, "mean_absolute_difference_in_changes_between_members_as_percent_of_their_mean_size": 7.6}, "r²SCAN+rVV10 against HSE06": {"on_each_member's_sign": {"agree": 4, "disagree": 0}, "on_each_pair's_order": {"agree": 5, "disagree": 0, "too_close_to_tell": 1}, "mean_difference": -0.05, "mean_absolute_difference_as_percent_of_the_mean_size": 2.4, "mean_absolute_difference_in_changes_between_members_as_percent_of_their_mean_size": 8.4}, "RPBE against HSE06": {"on_each_member's_sign": {"agree": 4, "disagree": 0}, "on_each_pair's_order": {"agree": 5, "disagree": 0, "too_close_to_tell": 1}, "mean_difference": -0.162, "mean_absolute_difference_as_percent_of_the_mean_size": 7.8, "mean_absolute_difference_in_changes_between_members_as_percent_of_their_mean_size": 12.6}}}, {"quantity": "the reaction energy, in eV", "methods_and_checks": ["Plane-wave PAW DFT, with waves that fade out about a cutoff of 510 eV and end at 561, the one k-point (¼, ¼, ¼) and 0.01 eV of Gaussian smearing. A learned potential proposed each route, and r²SCAN and HSE06 each relaxed its ends and its elastic band, unless a member's note says otherwise. The other hybrids are single points on HSE06's path, and the other functionals on r²SCAN's. Each member has its own lowest route, so the partner atoms can differ, as well as what the series changes. A route has a start and an end. Each is this route's own local minimum, with the reactants or the products side by side, and their lowest form can lie well under it. Against 10 measured activation energies of H₂'s reaction with dangling bonds and of the H's loss, with zero-point terms, HSE06 was 0.35 eV off on average (16% of their size). That missed our marks, but beat predicting no change between like cases. The others' mean misses were: HISS 0.36 eV (17%), r²SCAN 0.39 eV (18%). At the Si and Ge of a channel, its barriers counted from H₂ in the gas were on average 0.33 eV too low (21%), and its energies to free an H atom 0.48 eV too high (18%). Some of the measured barriers count from H₂ dissolved in the oxide, which could move that first error by 0.1 eV (6%) either way. Those are all in Si, SiGe, SiC or SiO₂, and no other material's, passivant's or step's energy was checked. On Al₂O₃ on Si(001): The disorder of so small a cell leaves a built-in field of about 0.7 V/nm in the film, in HSE06, which shifts its levels with depth."], "members": [{"member": "a dangling bond on Si, backed by three Si, at H108, 0.9 Å into the Si from interface 1, the upper (001) face of Si under Al₂O₃", "note": "In HSE06 the path passes a well of at least 0.71 eV, so it is more than one step, and only one of its tops was climbed. In r²SCAN the path passes a well of at least 0.57 eV, so it is more than one step, and only one of its tops was climbed.", "HSE06": 0.0, "HISS": 0.0, "r²SCAN": 0.0, "r²SCAN+rVV10": 0.0, "RPBE": 0.0}, {"member": "a dangling bond on Si, backed by three Si, at H126, 0.5 Å into the Si from interface 2, the lower (001) face of Si under Al₂O₃", "HSE06": 0.08, "HISS": 0.09, "r²SCAN": 0.1, "r²SCAN+rVV10": 0.11, "RPBE": 0.08}, {"member": "a dangling bond on Si, backed by two Si and one O, at H114, 0.6 Å into the Si from interface 1, the upper (001) face of Si under Al₂O₃", "HSE06": 0.0, "HISS": 0.0, "r²SCAN": 0.0, "r²SCAN+rVV10": 0.0, "RPBE": 0.0}, {"member": "a dangling bond on Si, backed by two Si and one O, at H120, 0.6 Å into the Si from interface 2, the lower (001) face of Si under Al₂O₃", "HSE06": -0.02, "HISS": -0.01, "r²SCAN": -0.02, "r²SCAN+rVV10": -0.01, "RPBE": -0.04}], "agreement": {"margin": 0.05, "all methods": {"on_each_member's_sign": {"agree": 1, "disagree": 0, "too_close_to_tell": 3}, "on_each_pair's_order": {"agree": 3, "disagree": 0, "too_close_to_tell": 3}}, "HISS against HSE06": {"on_each_member's_sign": {"agree": 1, "disagree": 0, "too_close_to_tell": 3}, "on_each_pair's_order": {"agree": 3, "disagree": 0, "too_close_to_tell": 3}, "mean_difference": 0.005, "mean_absolute_difference_as_percent_of_the_mean_size": null, "mean_absolute_difference_in_changes_between_members_as_percent_of_their_mean_size": null}, "r²SCAN against HSE06": {"on_each_member's_sign": {"agree": 1, "disagree": 0, "too_close_to_tell": 3}, "on_each_pair's_order": {"agree": 3, "disagree": 0, "too_close_to_tell": 3}, "mean_difference": 0.005, "mean_absolute_difference_as_percent_of_the_mean_size": null, "mean_absolute_difference_in_changes_between_members_as_percent_of_their_mean_size": null}, "r²SCAN+rVV10 against HSE06": {"on_each_member's_sign": {"agree": 1, "disagree": 0, "too_close_to_tell": 3}, "on_each_pair's_order": {"agree": 3, "disagree": 0, "too_close_to_tell": 3}, "mean_difference": 0.01, "mean_absolute_difference_as_percent_of_the_mean_size": null, "mean_absolute_difference_in_changes_between_members_as_percent_of_their_mean_size": null}, "RPBE against HSE06": {"on_each_member's_sign": {"agree": 1, "disagree": 0, "too_close_to_tell": 3}, "on_each_pair's_order": {"agree": 3, "disagree": 0, "too_close_to_tell": 3}, "mean_difference": -0.005, "mean_absolute_difference_as_percent_of_the_mean_size": null, "mean_absolute_difference_in_changes_between_members_as_percent_of_their_mean_size": null}}}, {"quantity": "the top's height over the separated reactants, with the site neutral, any molecule in the gas and any carrier at the band edge of Si, in eV", "methods_and_checks": ["Plane-wave PAW DFT, with waves that fade out about a cutoff of 510 eV and end at 561, the one k-point (¼, ¼, ¼) and 0.01 eV of Gaussian smearing. A learned potential proposed each route, and r²SCAN and HSE06 each relaxed its ends and its elastic band, unless a member's note says otherwise. The other hybrids are single points on HSE06's path, and the other functionals on r²SCAN's. Each member has its own lowest route, so the partner atoms can differ, as well as what the series changes. A route has a start and an end. Each is this route's own local minimum, with the reactants or the products side by side, and their lowest form can lie well under it. Against 10 measured activation energies of H₂'s reaction with dangling bonds and of the H's loss, with zero-point terms, HSE06 was 0.35 eV off on average (16% of their size). That missed our marks, but beat predicting no change between like cases. The others' mean misses were: HISS 0.36 eV (17%), r²SCAN 0.39 eV (18%). At the Si and Ge of a channel, its barriers counted from H₂ in the gas were on average 0.33 eV too low (21%), and its energies to free an H atom 0.48 eV too high (18%). Some of the measured barriers count from H₂ dissolved in the oxide, which could move that first error by 0.1 eV (6%) either way. Those are all in Si, SiGe, SiC or SiO₂, and no other material's, passivant's or step's energy was checked. On Al₂O₃ on Si(001): The disorder of so small a cell leaves a built-in field of about 0.7 V/nm in the film, in HSE06, which shifts its levels with depth."], "members": [{"member": "a dangling bond on Si, backed by three Si, at H108, 0.9 Å into the Si from interface 1, the upper (001) face of Si under Al₂O₃", "note": "In HSE06 the path passes a well of at least 0.71 eV, so it is more than one step, and only one of its tops was climbed. In r²SCAN the path passes a well of at least 0.57 eV, so it is more than one step, and only one of its tops was climbed.", "HSE06": 2.03, "HISS": 2.22, "r²SCAN": 1.94, "r²SCAN+rVV10": 1.81, "RPBE": 2.19}, {"member": "a dangling bond on Si, backed by three Si, at H126, 0.5 Å into the Si from interface 2, the lower (001) face of Si under Al₂O₃", "HSE06": 2.75, "HISS": 2.91, "r²SCAN": 2.65, "r²SCAN+rVV10": 2.54, "RPBE": 2.83}, {"member": "a dangling bond on Si, backed by two Si and one O, at H114, 0.6 Å into the Si from interface 1, the upper (001) face of Si under Al₂O₃", "HSE06": 2.31, "HISS": 2.45, "r²SCAN": 2.22, "r²SCAN+rVV10": 2.1, "RPBE": 2.45}, {"member": "a dangling bond on Si, backed by two Si and one O, at H120, 0.6 Å into the Si from interface 2, the lower (001) face of Si under Al₂O₃", "HSE06": 2.29, "HISS": 2.44, "r²SCAN": 2.16, "r²SCAN+rVV10": 2.04, "RPBE": 2.38}], "agreement": {"margin": 0.05, "all methods": {"on_each_member's_sign": {"agree": 4, "disagree": 0}, "on_each_pair's_order": {"agree": 5, "disagree": 0, "too_close_to_tell": 1}}, "HISS against HSE06": {"on_each_member's_sign": {"agree": 4, "disagree": 0}, "on_each_pair's_order": {"agree": 5, "disagree": 0, "too_close_to_tell": 1}, "mean_difference": 0.16, "mean_absolute_difference_as_percent_of_the_mean_size": 6.8, "mean_absolute_difference_in_changes_between_members_as_percent_of_their_mean_size": 7.3}, "r²SCAN against HSE06": {"on_each_member's_sign": {"agree": 4, "disagree": 0}, "on_each_pair's_order": {"agree": 5, "disagree": 0, "too_close_to_tell": 1}, "mean_difference": -0.102, "mean_absolute_difference_as_percent_of_the_mean_size": 4.4, "mean_absolute_difference_in_changes_between_members_as_percent_of_their_mean_size": 6.0}, "r²SCAN+rVV10 against HSE06": {"on_each_member's_sign": {"agree": 4, "disagree": 0}, "on_each_pair's_order": {"agree": 5, "disagree": 0, "too_close_to_tell": 1}, "mean_difference": -0.222, "mean_absolute_difference_as_percent_of_the_mean_size": 9.5, "mean_absolute_difference_in_changes_between_members_as_percent_of_their_mean_size": 6.0}, "RPBE against HSE06": {"on_each_member's_sign": {"agree": 4, "disagree": 0}, "on_each_pair's_order": {"agree": 5, "disagree": 0, "too_close_to_tell": 1}, "mean_difference": 0.118, "mean_absolute_difference_as_percent_of_the_mean_size": 5.0, "mean_absolute_difference_in_changes_between_members_as_percent_of_their_mean_size": 13.3}}}]}